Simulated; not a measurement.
{"formula": "CaPd7As2", "space_group": "I4/mmm", "property": "relaxed structure and formation energy", "method": {"name": "r²SCAN", "program": "dft", "known_error": "On compounds other than oxides and halides in our tests, it missed measured formation enthalpies by 0.06 eV per atom and volumes by 1.6% on average. Its competing phases and elements may have used any of our builds. Put on one zero, their energies agreed within 0.13 meV per atom in nine of ten, but about one magnetic run in fifty ended in another state."}, "notes": ["A learned potential took the relaxation's first steps, and DFT finished it. No distortion of lower symmetry was looked for, except any that an order of spins or orbitals brings, so the crystal may be unstable against one.", "The hull is built from a list of measured and predicted phases of these elements, in the same method. Most of those were relaxed by a learned potential and then loosely by DFT, which in a few left the potential's cell as it was.", "In our tests the cohesive energies of 22 transition metals missed by 0.4 eV per atom on average, and a compound carries its elements' errors in proportion.", "The states at the Fermi level are averaged over about 0.1 eV.", "A label such as Pd1 counts that element's sites, in the structure's order.", "The formation energy is relative to fcc Ca, fcc Pd (ferromagnetic in r²SCAN, unlike the real metal; the moments lower that metal by about 10 meV per Pd atom) and black As (not its usual form).", "Our list of phases has no other structure of this formula, so none was compared."], "structure": {"cell": {"a": 4.075, "c": 20.334}, "sites": [["Ca", "2a", 0, 0, 0], ["Pd", "2b", 0, 0, 0.5], ["Pd", "4d", 0, 0.5, 0.25], ["Pd", "8g", 0, 0.5, 0.105], ["As", "4e", 0, 0, 0.3275]], "relaxed_in": "r²SCAN", "before_relaxation": {"source": "a calculated one from the Alexandria database", "space_group": "I4/mmm", "cell": {"a": 4.107, "c": 20.555}, "sites": [["Ca", "2a", 0, 0, 0], ["Pd", "2b", 0, 0, 0.5], ["Pd", "4d", 0, 0.5, 0.25], ["Pd", "8g", 0, 0.5, 0.1048], ["As", "4e", 0, 0, 0.3272]]}}, "values": {"formation_energy_eV_per_atom": -0.491, "energy_above_hull_meV_per_atom": 62, "cohesive_energy_eV_per_atom": 4.14, "band_gap_eV": 0.0, "states_at_fermi_level_per_eV_per_atom": 0.39, "unenhanced_sommerfeld_coefficient_mJ_per_K2_per_mol_of_atoms": 0.92, "density_g_per_cm3": 9.19, "volume_Å3_per_atom": 16.88, "magnetic_order": "none", "dimensions_of_bonding": 3, "is_polar": false, "nearest_neighbours_Å": {"Pd–As": 2.46, "Ca–Pd": 2.88}, "neighbours": {"Ca": "12 Pd (4 at 2.88 and 8 at 2.95 Å) [cuboctahedron]", "Pd1": "4 Ca at 2.88 Å and 8 Pd at 2.95 Å [cuboctahedron]", "Pd2": "4 As at 2.58 Å and 6 Pd (4 at 2.88 and 2 at 2.95 Å) [PdAs₄ tetrahedron, angles 105 to 112°]", "Pd3": "2 As at 2.46 Å (112° apart), 7 Pd (4 at 2.88 and 3 at 2.95 Å) and 2 Ca at 2.95 Å", "As": "8 Pd (4 at 2.46 and 4 at 2.58 Å) [AsPd₈ cube]"}, "lowest_mixture_of_other_formulas": [{"formula": "Ca3Pd20As6", "space_group": "Fm-3m", "share_of_atoms": 0.883, "formation_energy_eV_per_atom": -0.57, "structure_is_from": "Alexandria"}, {"formula": "Pd5As", "space_group": "C2/m", "share_of_atoms": 0.078, "formation_energy_eV_per_atom": -0.273, "structure_is_from": "the Materials Project"}, {"formula": "Ca2Pd6As", "space_group": "R-3m", "share_of_atoms": 0.039, "formation_energy_eV_per_atom": -0.716, "structure_is_by_analogy": true}], "energy_above_that_mixture_meV_per_atom": 62}, "notes_on_the_results": {"notes": ["Through its 4 As, Pd2 shares edges with 6 Pd, and corners with 16 Pd (Pd–As–Pd 105 to 176°). Through its 2 As, Pd3 shares an edge with 1 Pd, and corners with 12 Pd (Pd–As–Pd 72 to 176°). That count leaves out Ca.", "No lower state came from starting with parallel or opposed spins."]}, "run_times": {"relaxation_and_ground_state": ["The learned potential PET-MAD, first guess at the structure, which DFT may not use (10 atoms): 13 s on 4 vCPUs (AMD EPYC).", "r²SCAN single point, 9 runs: from 12 s (10 atoms, 243 k-points, light settings) to 54 s (20 atoms, 100 k-points, spin-polarised, light settings) on 4 vCPUs (Intel Xeon), summing to 3.5 min.", "r²SCAN single point, 2 runs (20 atoms, 100 k-points, spin-polarised, light settings): 17 to 25 s each on 16 vCPUs (Intel Xeon).", "r²SCAN relaxation (10 atoms, 243 k-points, 4 steps): 11 s on 16 vCPUs (Intel Xeon).", "r²SCAN single point with band energies (10 atoms, 256 k-points, bands at 157 k-points): 16 s on 16 vCPUs (Intel Xeon).", "Together these used 33 vCPU-minutes."]}}